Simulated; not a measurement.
{"material": "amorphous Si₇₉P₂₁ oxide", "nominal_atomic_percent": {"O": 67.79, "P": 6.76, "Si": 25.44}, "how_its_cells_were_made": "The learned potential PET-MAD-S 1.6 cooled 6 melts of about 99 atoms (starting temperature 4400 to 4500 K) at 96 to 99 K/ps, with its pressure corrected to DFT's, to 45% of their starting temperature, and then to 300 K in a few ps. VASP, in r²SCAN+rVV10 without spin, then relaxed each glass's atoms and volume at 0 K. Springs kept the hot anions from pairing. So fast a quench leaves more disorder than a real glass has, and the composition may really crystallise or unmix.", "cells": 6, "density": {"method": "The volume that VASP's r²SCAN+rVV10 gave after the learned potential's quench.", "known_error": "It was 4% from the measured density (root mean square) in 45 oxide glasses and dense films.", "g_per_cm3": 2.37}, "thermal_conductivity": {"method": "Calculated by the harmonic theory of Allen and Feldman, in r²SCAN+rVV10 without spin, by our plane-wave PAW DFT code. That relaxed each cell's atoms again at its volume, to 0.003 eV/Å, and found its force constants by perturbation theory, at 500 eV and Γ. They were interpolated to 4×4×4 wavevectors, with the long-ranged forces of the Born charges. A mode's diffusivity sums its couplings to the others by the heat flux, and we gave that sum's delta function a Gaussian's standard deviation of 1.5 to 1.6 meV, which is four spacings of the lower half of the modes. The modes have Bose–Einstein statistics, and the structure is frozen at every temperature. Anharmonicity, the long free paths of sound waves, any electrons' heat and a film's interfaces are left out.", "known_error": "It usually reads low, and it failed its check on films. For about 55 bulk oxide glasses at room temperature, it gave a median 0.8 of the measured value, and 0.65 to 1.1 for eight in ten. About a quarter of those were measured as diffusivities, which we multiplied by our own heat capacities. For 19 oxide and nitride films the median was 0.8 too, but that range was 0.5 to 1.6, and it predicted the changes between one laboratory's films no better than assuming none. In–Zn and In–Ga–Zn oxides read 0.45 to 0.75, and no oxide of Hf or Zr could be checked. Other temperatures are nearly unchecked, and the cold values can be much lower still, as Si₃N₄'s was at 100 K.", "numerical_tests": "In tests on three to fourteen oxide cells each, other k-points, a higher cutoff or HSE06 moved the value at 300 K by under 2%. Twice the atoms moved Al₂O₃'s by 2%, and SiO₂'s by −1 ± 8%. VASP's force constants, with our own sum, agreed within 3% in two cells.", "at_300_k_w_per_m_k": 0.919, "its_standard_error_over_the_cells": 0.02, "by_cell_at_300_k_w_per_m_k": {"1": 0.97, "2": 0.89, "3": 0.95, "4": 0.823, "5": 0.961, "6": 0.923}, "thermal_diffusivity_at_300_k_mm2_per_s": 0.531, "by_temperature_w_per_m_k": {"100 K": 0.459, "150 K": 0.638, "200 K": 0.762, "250 K": 0.852, "300 K": 0.919, "400 K": 1.01, "500 K": 1.07, "600 K": 1.11}}, "minimum_thermal_conductivity": {"method": "Cahill and Pohl's formula, for comparison, with the speeds of sound from Voigt's averages of VASP's r²SCAN+rVV10 elastic constants. For those a learned potential proposed how the ions follow a strain.", "known_error": "For about 75 oxides and nitrides, the value at 300 K was a median 1.0 times the measured one, and 0.7 to 1.6 for eight in ten. Such cells' Young's moduli average about a fifth under the measured ones, so the speeds are probably a tenth low.", "longitudinal_and_transverse_speeds_km_per_s": [5.69, 3.43], "at_300_k_w_per_m_k": 1.0, "at_high_temperature_w_per_m_k": 1.2}, "thermodynamics": {"method": "Our harmonic sums over the same r²SCAN+rVV10 modes of our DFT code, at constant volume.", "known_error": "They weren't checked against measurements. They leave out anharmonicity, expansion, the glass transition and the configurational entropy.", "heat_capacity_j_per_g_k": {"100 K": 0.262, "150 K": 0.41, "200 K": 0.536, "250 K": 0.641, "300 K": 0.731, "400 K": 0.868, "500 K": 0.964, "600 K": 1.03}, "vibrational_entropy_at_300_k_j_per_k_and_mole_of_atoms": 14.2, "zero_point_energy_mev_per_atom": 106.0}, "vibrations": {"method": "Our sums over the same harmonic r²SCAN+rVV10 modes and Allen–Feldman diffusivities of our DFT code, with the cells pooled. A participation ratio is 1 where all atoms share a mode's energy equally.", "known_error": "They weren't checked against measurements. In four cells of various glasses, VASP's wavenumbers agreed within about 5 cm⁻¹ (root mean square). So small a cell describes the lowest band poorly, and overstates a localised mode's participation ratio.", "columns": ["per cent of the modes", "their mean diffusivity in mm²/s", "per cent of the conductivity at 300 K", "their mean participation ratio at Γ", "per cent of the infrared intensity at Γ, by the Born charges of every cell"], "by_wavenumber_per_cm": {"0 to 100": [6.4, 0.903, 18.2, 0.48, 0.1], "100 to 200": [11.4, 0.789, 27.5, 0.5, 0.3], "200 to 300": [11.0, 0.644, 20.2, 0.48, 0.8], "300 to 400": [13.0, 0.468, 15.4, 0.47, 3.1], "400 to 500": [12.3, 0.299, 8.2, 0.45, 12.1], "500 to 600": [5.8, 0.262, 2.8, 0.39, 3.4], "600 to 700": [4.5, 0.36, 2.5, 0.38, 1.9], "700 to 800": [6.5, 0.306, 2.4, 0.33, 3.8], "800 to 900": [6.7, 0.17, 1.1, 0.23, 4.9], "900 to 1000": [2.5, 0.058, 0.1, 0.08, 11.7], "1000 to 1100": [7.7, 0.158, 0.6, 0.2, 37.8], "1100 to 1200": [7.4, 0.235, 0.7, 0.23, 14.5], "1200 to 1300": [3.1, 0.216, 0.2, 0.14, 2.8], "1300 to 1400": [1.9, 0.042, 0.0, 0.03, 2.7]}}, "dielectric_response": {"method": "Perturbation theory in r²SCAN+rVV10 by our DFT code, on a shifted 2×2×2 mesh, with the ions' part from the harmonic modes at Γ. One soft mode can dominate that part in a cell, so these are medians over every cell.", "known_error": "These weren't themselves checked against measurements. In 356 oxide cells both constants were a median 2% above those of a method in VASP, whose static constant erred by about 25% against measured oxides. That one was 1.6 to 1.8 times too high for five of nine films with much La or Zr, and only 0.4 to 0.6 of the four highest measured constants, those of Nb₂O₅, SrTa₂O₆, LaLuO₃ and a bismuth borate.", "electronic_dielectric_constant": 2.22, "static_dielectric_constant": 4.29, "mean_born_charges_e": {"O": -1.59, "P": 3.4, "Si": 3.31}}, "run_times": ["r²SCAN+rVV10 relaxation, perturbation theory with a field and Allen–Feldman sums in our DFT code, 6 runs (96 to 103 atoms): 343 to 491 s each on 16 vCPUs (AMD EPYC)."]}